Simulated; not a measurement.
{"property": "XPS core-level shifts at a defect", "host": "crystalline InGaZnO₄, with Ga and Zn ordered in rows", "formula": "InGaZnO4", "space_group": "P2/m", "defect": "Hf on a site of In next to Mg on a site of Zn", "symbol": "Hf_In–Mg_Zn(+1)", "charge": 1, "series": ["Core-level shifts of Mg in crystalline InGaZnO₄, with Ga and Zn ordered in rows", "Core-level shifts of Hf in crystalline InGaZnO₄, with Ga and Zn ordered in rows", "Core-level shifts of the host's atoms around a guest on a site of In next to Mg on a site of Zn in crystalline InGaZnO₄, with Ga and Zn ordered in rows"], "method": "Every value is calculated by DFT, and not measured, in the plane-wave PAW program VASP 6.6.1. The cell has 168 sites, on a lattice from r²SCAN in our DFT code, with one mean-value k-point, a cutoff of 410 eV, a finer grid for the density than usual and the PAW files Ga_d_GW, Hf_sv_GW, In_d, Mg_GW, O and Zn. The start is the lowest state of this charge in an earlier search of many sites, shapes and spins, in r²SCAN and HSE06. Its relaxation is in the meta-GGA r²SCAN, as a closed shell. That state's bonds, charges and core levels are used to choose at most three atoms, within 5.5 Å of the defect. On that structure, r²SCAN, the screened hybrid HSE06 and the GGA PBEsol give each one's binding energy as the difference of two total energies (ΔSCF), without and with a whole core hole. Its electron leaves the cell, the valence electrons relax, and the atoms and the other core electrons are held. The hole has no spin, and there is no spin–orbit coupling. Such an energy holds a constant of the PAW file, so only its shift is given, from a reference in the same supercell. Our own code aligns each cell with the perfect one by its far atoms' core levels, and takes out the potential of a charged defect's images, as Kumagai and Oba's point charges (Phys. Rev. B 89, 195205) in the crystal's calculated static permittivity. Bader charges are from critic2, with the smooth valence density summed in the whole density's basins, so they can differ from all-electron ones. The warm-ups start from neutral atoms' density, which in a charged cell draws a harmless warning from VASP's mixer (BRMIX).", "definitions": "A positive shift is to a higher binding energy. It's that between two peaks of one sample, with one Fermi level, in the limit of few defects. A defect that moves the Fermi level also moves all the peaks together, which isn't counted. A charged defect's own potential is counted, with no screening by free carriers or by a nearby defect of the other sign. The initial-state part is from the Kohn–Sham core level in the ground state, and the screening part is the rest, which is negative where the electrons screen the hole better than at the reference. The final state is the one that an SCF with a closed shell reached, and there are no satellites, widths or intensities. Few atoms lie beside a dilute defect, so a shift doesn't show that its peak could be seen. A small v is a vacancy.", "lab_check": "This method missed its lab check, whose mark was a mean miss of 25%. On 36 shifts of a host's atom with one or two known bonds changed, r²SCAN's mean miss was 0.63 eV, or 56% of the measured shifts' mean size (59% in HSE06 and 52% in PBEsol). Of the 34 that were measured at 0.3 eV or more, it gave 33 the right sign and 1 almost no shift, but it gave the smaller shift of Si–H in silicon the wrong sign. All are lines of O, C, Si, Ge or As, so no metal's line was checked, and none was measured at a lone defect in a bulk crystal. They are of the same bond at a surface, at an interface or in a film, where its strain, screening and charge differ. Our shift was too large in 13 of the 14 where our defect was charged (mostly O–H), and too small in 15 of the 22 where it was neutral. On 6 shifts between two forms of a guest, mostly in heavily doped or implanted samples, r²SCAN's mean miss was 2.55 eV (89%), with every sign right. Most of that miss is from two shifts in SiO₂ between forms of opposite charge, which it made about 2.5 times too large.", "known_error": "In our tests in r²SCAN, a cell about twice as large moved 35 shifts at 16 charged defects by a mean 0.02 eV (1.5% of their mean size) and at most 0.08, and 12 shifts at 6 neutral ones by a mean 0.04 eV (6%) and at most 0.15, at a deep defect in silicon. A cutoff of 600 eV with harder PAW files for the light elements moved 20 shifts by a mean 0.01 eV (0.7%). Like atoms' core levels in the perfect cells differ by up to 0.04 eV, and mostly by under 0.01, so a shift of under 0.1 eV means little. Searching 61 defects again, with three times the random moves, found a lower state at 7 of their 183 stable charges (4%).", "notes": ["In our test on one pair of gas molecules, the frozen core of this PAW file for Mg made the Mg 2p shift 13% larger than all-electron ΔSCF's in PySCF.", "In our tests on a few gas molecules, this PAW file for Hf, with its frozen core, made Hf 4f shifts from the HfO₂ molecule's line about 0.3 eV (19%) larger than all-electron ΔSCF's in PySCF."], "lines": [{"line": "Mg 2p", "atom": "Mg1", "which": "the defect's own Mg", "neighbours_in_r²SCAN": "5 O at 1.96 to 2.14 Å", "Bader_charge_in_r²SCAN_e": 1.67, "against": "the line of Mg_Zn(0) in the same crystal", "shift_eV": {"r²SCAN": 0.38, "HSE06": 0.38, "PBEsol": 0.37}, "agreement_between_methods": "The three methods agree on the sign. They span 0.01 eV, or 3% of their mean size.", "parts_in_r²SCAN_eV": {"initial_state": 0.38, "screening": 0.0}, "alignment_and_images_included_in_r²SCAN_eV": 0.26, "reference_sites_in_r²SCAN": [{"neighbours": "5 O at 1.97 to 2.21 Å", "Bader_charge_e": 1.67}]}, {"line": "Hf 4f", "atom": "Hf2", "which": "the defect's own Hf", "neighbours_in_r²SCAN": "7 O at 2.07 to 2.33 Å", "Bader_charge_in_r²SCAN_e": 2.66, "against": "the line of Hf_Ga(+1) in the same crystal", "shift_eV": {"r²SCAN": 0.39, "HSE06": 0.36, "PBEsol": 0.36}, "agreement_between_methods": "The three methods agree on the sign. They span 0.03 eV, or 8% of their mean size.", "parts_in_r²SCAN_eV": {"initial_state": 0.45, "screening": -0.06}, "alignment_and_images_included_in_r²SCAN_eV": -0.07, "reference_sites_in_r²SCAN": [{"neighbours": "5 O at 1.95 to 2.18 Å", "Bader_charge_e": 2.54}]}, {"line": "O 1s", "atom": "O5", "which": "the O whose bonds the defect changes most, or one of several such, which is on or near a site of its own, 2.0 Å from the nearest part of the defect", "neighbours_in_r²SCAN": "1 Ga at 1.88 Å, 1 Mg at 1.98 Å, 1 Zn at 2.01 Å and 1 Hf at 2.33 Å", "Bader_charge_in_r²SCAN_e": -1.38, "against": "the line of O on the same kind of site in the perfect crystal", "shift_eV": {"r²SCAN": 0.36, "HSE06": 0.37, "PBEsol": 0.32}, "shift_from_the_mean_line_of_all_its_sites_eV": {"r²SCAN": 0.43, "HSE06": 0.43, "PBEsol": 0.42}, "agreement_between_methods": "The three methods agree on the sign. They span 0.05 eV, or 14% of their mean size.", "parts_in_r²SCAN_eV": {"initial_state": 0.22, "screening": 0.14}, "alignment_and_images_included_in_r²SCAN_eV": 0.27, "reference_sites_in_r²SCAN": [{"is_this_atom's": true, "share": 0.25, "neighbours": "2 Ga at 1.88 to 2.15 Å and 2 Zn at 1.97 to 1.98 Å", "Bader_charge_e": -1.3, "shift_from_the_mean_eV": 0.07}, {"share": 0.25, "neighbours": "2 Ga at 1.89 to 1.90 Å and 2 Zn at 1.99 to 2.34 Å", "Bader_charge_e": -1.3, "shift_from_the_mean_eV": 0.27}, {"share": 0.25, "neighbours": "1 Zn at 1.98 Å and 3 In at 2.15 to 2.17 Å", "Bader_charge_e": -1.28, "shift_from_the_mean_eV": -0.24}, {"share": 0.25, "neighbours": "1 Ga at 1.94 Å and 3 In at 2.21 to 2.23 Å", "Bader_charge_e": -1.3, "shift_from_the_mean_eV": -0.1}]}], "structure_in_r²SCAN": {"shape": "One Mg lies on a 5-fold site of Zn, with 5 O at 1.96 to 2.14 Å. One Hf lies 0.42 Å from a 6-fold site of In, with 7 O at 2.07 to 2.33 Å. Those two atoms are 3.27 Å apart. The site of In that holds Hf is of kind 1 of 2, which has 6 O at 2.17 to 2.23 Å in the perfect crystal.", "largest_force_eV_per_Å": 0.03, "triplet_above_the_closed_shell_at_this_structure_and_k_point_eV": 2.64, "nearest_and_most_shifted_atoms": {"columns": "atom, x, y and z (Å from the defect's middle), Bader charge (e), and initial-state shift (eV; Ga 2p, Hf 4f, Mg 2p, O 1s and Zn 2p) from its own site in the perfect crystal, or for one of the defect's own atoms from its reference", "rows": ["Mg1 0.843 -0.467 -1.320 +1.67 +0.38", "Hf2 -0.843 0.467 1.320 +2.66 +0.45", "O3 0.761 -2.401 -1.627 -1.37 +0.05", "O4 2.535 0.532 -1.515 -1.37 +0.03", "O5 -0.892 0.437 -1.010 -1.38 +0.22", "O6 0.896 -0.471 0.689 -1.36 +0.09", "O7 -0.787 2.453 0.722 -1.30 +0.24", "O8 -2.576 -0.529 0.640 -1.32 +0.26", "O9 0.688 -0.454 -3.450 -1.34 +0.68", "O10 -0.846 -1.284 2.621 -1.31 +0.24", "O11 -2.369 1.348 2.622 -1.31 +0.23", "O12 0.712 1.370 2.750 -1.32 +0.22", "Ga13 0.773 -2.380 -3.771 +1.92 +0.38", "Zn14 2.466 0.495 -3.855 +1.33 +0.37", "Zn15 -0.821 2.420 -1.309 +1.34 +0.36", "Ga16 -2.504 -0.480 -1.339 +1.93 +0.33", "Ga17 -0.842 0.476 -4.004 +1.89 +0.60", "O18 -2.360 -0.401 -3.396 -1.30 +0.74", "O19 -0.888 2.279 -3.508 -1.30 +0.69", "Zn20 -2.522 -2.376 -3.874 +1.33 +0.38", "O21 -0.845 0.465 -5.845 -1.31 +0.54"]}, "references": {"Hf_Ga(+1)": "One Hf lies on a 5-fold site of Ga, with 5 O at 1.95 to 2.18 Å.", "Mg_Zn(0)": "One Mg lies on a 5-fold site of Zn, with 5 O at 1.97 to 2.21 Å."}, "primitive_cell_Å": ["6.6346 0.0248 0.0275", "-1.6479 2.8543 0.0000", "1.6985 0.9806 8.6074"], "supercell_matrix": [[-2, -3, 1], [0, 3, -1], [-1, -3, -1]], "nearest_image_Å": 13.2}, "run_times": ["r²SCAN relaxation in VASP, with core levels and a triplet's single point, 3 runs (168 atoms): 1,249 to 2,142 s each on 16 vCPUs (AMD EPYC).", "r²SCAN relaxation of the perfect cell in VASP, with core levels (168 atoms): 1,183 s on 16 vCPUs (AMD EPYC).", "r²SCAN single point in VASP, and its Bader charges in critic2, 4 runs (168 atoms): 544 to 1,056 s each on 16 vCPUs (AMD EPYC, Intel Xeon).", "r²SCAN single points without a core hole and with each, in VASP, from a semilocal warm-up (168 atoms): 1,690 s on 32 vCPUs (Intel Xeon).", "r²SCAN single points without a core hole and with each, in VASP, from a semilocal warm-up, 3 runs (168 atoms): 1,651 to 2,592 s each on 16 vCPUs (AMD EPYC).", "HSE06 single point without a core hole, in VASP, from a semilocal warm-up, 4 runs (168 atoms): 2,584 to 3,777 s each on 16 vCPUs (AMD EPYC, Intel Xeon).", "HSE06 single point with a core hole, in VASP, from a semilocal warm-up, 9 runs (168 atoms): 2,582 to 3,963 s each on 16 vCPUs (AMD EPYC, Intel Xeon).", "PBEsol single points without a core hole and with each, in VASP, from a semilocal warm-up (168 atoms): 673 s on 32 vCPUs (Intel Xeon).", "PBEsol single point without a core hole, in VASP, from a semilocal warm-up (168 atoms): 293 s on 16 vCPUs (AMD EPYC).", "PBEsol single points without a core hole and with each, in VASP, from a semilocal warm-up, 3 runs (168 atoms): 452 to 3,202 s each on 16 vCPUs (AMD EPYC, Intel Xeon)."]}